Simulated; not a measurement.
{"formula": "Y5Zr3Ni16As12", "space_group": "P-62m", "property": "electron–phonon coupling and superconductivity", "method": {"name": "Harmonic phonons and their coupling to the electrons by linear response in PBEsol, without spin–orbit coupling, and then the isotropic Eliashberg equations, with an assumed μ* of 0.13, the conventional value (arXiv:cond-mat/9604124), which we take at the phonons' root mean square energy", "program": "dft", "known_error": "In our tests on 33 superconductors, which were without spin–orbit coupling, it missed the measured transition temperatures by a factor of about two on average, and 19 values of λ that are inferred from experiment by a factor of 1.4."}, "notes": ["The mesh of phonons stands for a supercell 12 Å wide. The electrons' smearing of 0.4 eV, with which the phonons were calculated, can hide a weak charge-density wave. For the sums over the Fermi surface, the phonons and their coupling were interpolated onto a much denser mesh.", "In our test, V and two compounds of Ni got three to five times their measured transitions, and other crystals that are rich in V, Cr or Ni may too.", "A transition temperature of zero means that none was found down to 0.1 K.", "Our own script gets the gap at 0 K, which is Δ and not 2Δ, from the isotropic transition by Mitrović's fit, the coherence length from that gap, and the penetration depth from λ and the plasma energy, as means over directions for a crystal without defects.", "It's in PBEsol since the DFT code's linear response in r²SCAN, as we've set it up, could have outlasted the time that we give a run."], "caution": "Some of these results are doubtful; see the notes after them.", "values": {"electron_phonon_coupling_lambda": 0.38, "lambda_by_the_element_that_moves": {"Y": 0.06, "Zr": 0.03, "Ni": 0.18, "As": 0.11}, "three_lowest_branches_share_of_lambda_percent": 7, "most_strongly_coupled_share_of_the_zone_that_gives_half_of_lambda_percent": 43, "superconducting_temperature_K": 0.22, "superconducting_temperature_at_other_mu_star_K": {"0.10": 0.57, "0.16": 0}, "superconducting_temperature_anisotropic_K": 0.29, "superconducting_temperature_by_mcmillans_formula_K": 0.25, "superconducting_temperature_by_allen_and_dynes_formula_K": 0.25, "superconducting_gap_meV": 0.033, "london_penetration_depth_nm": 150, "coherence_length_nm": 690, "sommerfeld_coefficient_with_phonon_enhancement_mJ_per_K2_per_mol_of_formula_units": 68, "states_of_both_spins_at_fermi_level_per_eV_per_atom": 0.58, "plasma_energy_eV": 1.5, "root_mean_square_fermi_speed_1e6_m_per_s": 0.15, "coupling_weighted_logarithmic_mean_phonon_energy_meV": 17, "coupling_weighted_root_mean_square_phonon_energy_meV": 19, "lambda_times_mean_square_phonon_energy_meV2": 140, "phonon_energy_below_which_half_of_lambda_lies_meV": 17, "highest_phonon_energy_meV": 40}, "structure": {"cell": {"a": 12.68, "c": 3.914}, "sites": [["Y", "2c", "1/3", "2/3", 0], ["Y", "3g", 0.1857, 0, 0.5], ["Zr", "3f", 0.5671, 0, 0], ["Ni", "1a", 0, 0, 0], ["Ni", "3g", 0.7247, 0, 0.5], ["Ni", "6j", 0.1847, 0.8079, 0], ["Ni", "6k", 0.1204, 0.4855, 0.5], ["As", "3f", 0.3582, 0, 0], ["As", "3f", 0.8219, 0, 0], ["As", "6k", 0.1734, 0.6962, 0.5]], "relaxed_in": "r²SCAN", "starting_structure": "a calculated one from the Materials Project"}, "ground_state": {"method": "r²SCAN", "program": "dft", "energy_above_hull_meV_per_atom": 0, "magnetic_order": "none"}, "notes_on_the_results": {"notes": ["The values aren't for the structure given, but for the one to which it relaxes again in PBEsol, where its volume is 2.1% smaller.", "The density of states is averaged over much less than 0.1 eV, and a mean over that range differs from it.", "The anisotropic transition temperature is from equations that let the gap vary over the Fermi surface, and follow the density of states away from the Fermi level. At a quarter of that temperature, the middle 90% of the states at the Fermi level have gaps of 0.037 to 0.058 meV, a spread of 47% of their mean. With a transition under 1 K, that spread is unsure, and isn't among the values.", "With an eighth of the points on the mesh for the Fermi surface, λ comes out within 1%, and the transition within 0.1 K. The density of states on the mesh for the Fermi surface is 5% above the converged one, so λ is probably about as much too high. The figure that is given for the states at the Fermi level is the converged one, and not the mesh's. The phonons' own mesh wasn't refined. The phonons were calculated directly at none of the wavevectors that would double the primitive cell, so an instability there could be missed."]}, "run_times": {"this_property": ["PBEsol single point (36 atoms, 24 k-points): 26 s on 4 vCPUs (AMD EPYC).", "PBEsol single point (36 atoms, 208 k-points): 33 s on 16 vCPUs (AMD EPYC).", "PBEsol relaxation (36 atoms, 90 k-points, 5 steps): 41 s on 16 vCPUs (AMD EPYC).", "PBEsol DFPT electron–phonon coupling with its ground state, Boltzmann resistivity and Eliashberg equations (36 atoms, 81 k-points, 3-point q-mesh, 1,536-point fine k- and q-mesh): 2.0 h on 60 vCPUs (Intel Xeon).", "Together these used 120 vCPU-hours."]}}